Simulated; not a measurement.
{"formula": "VSe2", "space_group": "P-3m1", "property": "a calculation that gave no result", "of": "the optical frequencies, with the atoms that move in each", "method": {"name": "lattice dynamics at Γ, starting from the crystal as relaxed in r²SCAN-L", "program": "VASP 6.6.1", "in_general": "The harmonic frequencies at the zone centre of the primitive cell are calculated in the ground state's own method and magnetic order, for a metal or an insulator. They leave out the longitudinal shift, anharmonicity and the rest of the zone, so they can't show that a crystal is stable. Against 15 or more crystals' measurements, r²SCAN's and HSE06's highest frequency was typically 2 or 3% off, more if soft. Our DFT code gives the force constants, or VASP the forces on displaced atoms, from which our own scripts take them. The scripts impose the crystal's symmetry and the acoustic sum rule, and find the modes."}, "notes": ["Its times may leave out other runs that it had begun."], "structure": {"cell": {"a": 3.427, "c": 6.368}, "sites": [["V", "1a", 0, 0, 0], ["Se", "2d", "1/3", "2/3", 0.241]], "relaxed_in": "r²SCAN-L", "starting_structure": "a calculated one from the Materials Project"}, "notes_on_the_results": {"notes": ["The electrons did not reach self-consistency in VASP."]}, "run_times": {"this_calculation": ["VASP, r²SCAN-L forces in one displaced cell for Γ phonons, with its SCF unconverged (6 atoms, 900 k-points, spin-polarised): 60 min on 16 vCPUs (AMD EPYC)."]}}